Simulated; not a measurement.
{"formula": "Sc5RuIr4", "space_group": "P4/mmm", "property": "optical response and colour of a metal", "method": {"name": "r²SCAN", "program": "dft", "known_error": "In our tests on 21 metals, its reflectance near 633 nm missed the measured one by 4 percentage points in the median, but by 19 to 28 in copper, TiN and AuAl₂, and in an earlier test by 38 in VN."}, "notes": ["The spectrum is that of independent particles, without local fields or spin–orbit coupling. The free electrons' damping isn't calculated, but taken as 0.1 eV. The transitions between bands are smeared by 0.1 eV, and their lifetimes, which would smooth peaks and dips, are left out.", "A reflectance is a flat surface's at normal incidence, and the colour is that of its mirror reflection in daylight. They and ε are means over polarisations. The film is free-standing and has that mean ε, and the sunlight is AM1.5G. The sphere is far smaller than the wavelength, and a value for a range is a mean over photon energy. The dip is the lowest clear local minimum from 390 to 750 nm, and its place is only rough.", "The lowest plasmon is taken as the first energy at which ε₁ rises through zero with an ε₂ under 2, or under 5 if that zero is sharp. The strongest peak of energy loss can lie far higher. Over 8 eV ε₁ often grazes zero, so the plasmon can be many eV wide, and another zero could have counted. Its energy hasn't been tested against measurement."], "structure": {"cell": {"a": 3.201, "c": 16.079}, "sites": [["Sc", "1a", 0, 0, 0], ["Sc", "2g", 0, 0, 0.2017], ["Sc", "2g", 0, 0, 0.4028], ["Ru", "1d", 0.5, 0.5, 0.5], ["Ir", "2h", 0.5, 0.5, 0.1002], ["Ir", "2h", 0.5, 0.5, 0.3005]], "relaxed_in": "r²SCAN", "starting_structure": "a calculated one from the Alexandria database"}, "values": {"unscreened_plasma_energy_of_free_electrons_eV": 4.58, "least_unscreened_plasma_energy_over_polarisations_eV": 4.3, "polarisation_of_plasmon_and_onset": "none, as they are those of the mean ε", "lowest_plasmon_eV": 11.7, "interband_onset_eV": null, "reflectance_percent": {"450 nm": 33, "550 nm": 50, "633 nm": 64, "650 nm": 66}, "permittivity_at_633_nm": {"ε1": -8.6, "ε2": 12}, "dip_in_reflectance": {"wavelength_nm": 440, "reflectance_percent": 33}, "interband_ε2": {"0.5 eV": 56, "0.75 eV": 64, "1 eV": 74, "1.25 eV": 39, "1.5 eV": 24, "2 eV": 11, "3 eV": 9.0, "5 eV": 19}, "plasmonic_quality_−ε1/ε2_at_633_nm": 0.74, "colour_CIELAB": {"L*": 76, "a*": 6, "b*": 19, "C*": 21}, "sunlight_absorbed_by_an_opaque_piece_percent": 38, "daylight_through_a_10_nm_film_percent": 41, "width_of_hyperbolic_range_eV": 0.0, "absorption_of_a_small_sphere_in_water_um2_per_um3": {"400 to 700 nm": 21, "700 to 1350 nm": 3.7}, "mean_interband_ε2_from_800_to_2500_nm": 53}, "ground_state": {"method": "r²SCAN", "program": "dft", "energy_above_hull_meV_per_atom": 14, "magnetic_order": "none"}, "notes_on_the_results": {"notes": ["The free electrons' plasma energy is 4.58 eV (4.7 across c and 4.3 along c). The mean ε₁ first rises through zero at 0.67 eV, but with an ε₂ of 66 that is too damped to count as a plasmon. The lowest zero that is sharp, or has little loss, is the plasmon at 11.70 eV.", "Up to 8 eV, the mean ε₂ of the transitions between bands has local peaks of 79 at 0.9 eV and 19 at 4.9 eV. It is already over 1 at 0.3 eV, the lowest energy that is looked at, so no onset is given. A clear window, in which it stays under 1 just above the plasmon, is looked for only where the plasmon lies under 5 eV.", "At 633 nm, depending on the polarisation, it reflects 63% across c and 66% along c, a contrast of 3 points.", "Between 0.5 and 5 eV, a small sphere of it in water absorbs with its most prominent peak at 2.40 eV, where its cross-section for each volume is 30 μm² per μm³ and ε is −1.2 + 7.6i for the polarisation that absorbs most. The sphere's plasmon needs ε₁ near −3.5 and a small ε₂.", "From 0.81 eV to 0.99 eV, ε₁ is negative for one polarisation and positive for another, and that is the widest of several such stretches. But to count as hyperbolic it has to be larger in size than ε₂ in both, and no such range is 0.05 eV wide. Within that stretch it comes nearest at 0.92 eV, where ε is −17 + 86i across c and 16 + 73i along c."]}, "run_times": {"this_property": ["r²SCAN single point with independent-particle optics (10 atoms, 392 k-points, 170 bands, k·p interpolation between the k-points): 2.8 min on 4 vCPUs (AMD EPYC)."]}}